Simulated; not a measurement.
{"material": "amorphous SiO₂/largely crystalline HfO₂ with an oxide layer of 50% Al and 50% Sc", "family": "dipole layers between amorphous silica and largely crystalline hafnia", "design": {"dopant": "Sc", "codopant": "Al", "share": 50}, "added_cations_1e14_per_cm2": {"Al": 3.63, "Sc": 3.63}, "method": "Learned potentials made this structure. NEP89 quenched the two films, and PET-MAD relaxed them, and then, with every mass set to 25 u, melted the middle of the stack at 5000 K, held it at 3200 K for 4.5 ps, cooled it to 1400 K in 9 ps and then to 100 K, and relaxed it. r²SCAN at 500 eV (PAW, Γ point, dipole correction) then relaxed it for up to 12 steps, towards 0.12 eV/Å. Atoms tagged 0 stayed where the potentials put them, and those tagged 2 moved as one body. The undoped stacks' and crystalline oxides' values were calculated beforehand in the DFT code, with the same PAW files. A threshold shift is the vacuum step of a blank, which is the same stack with a layer of HfO₂, less this stack's.", "check_against_measurements": "This method missed its check: for six elements, differences between mean shifts were 0.32 V off, where 0.25 was allowed and predicting no change gives 0.44. That supports a large change's direction, and not its size. The other quantities are unchecked. Measured with Al alone, in other stacks: +40 mV for each 10¹⁴/cm² (Suarez-Segovia et al., IEEE Electron Device Letters), and +0.12 V for 0.56 nm of its oxide (Zheng et al., IEEE Transactions on Electron Devices, 2022). Measured with Sc alone, in other stacks: −0.05 V for a whole film of its oxide, with fixed charge taken out (Adachi et al., ECS Transactions 11(4), 157, 2007).", "limits": "There is no silicon channel, gate metal or fixed charge, and the layer was put at the interface by hand. The potentials have no explicit long-range electrostatics. PET-MAD's energies favour large dipoles more than r²SCAN's do, so it probably exaggerates differences between layers. The slab's free faces can set its gap. The melt's height is fixed by an assumed volume for each oxide, which the added thickness mostly repeats.", "note": "This is one small glass. Its step scatters from glass to glass by 0.6 to 1.2 V, depending on the layer, so only the mean of many is a prediction. A state's shares are as the DFT code divides it among the atoms, and another division would give other shares.", "zero_of_the_shifts": "The blank only adds HfO₂ to HfO₂, which should shift nothing, yet its vacuum step lies 0.26 ± 0.05 V from that of the stack with no layer, for an unknown cause. So the zero of these shifts is unsure by about that much, and those from the blank were mostly more negative than the measured ones. This layer's mean shift is negative from the blank and positive from the stack with no layer, so the calculation doesn't show which way it moves a threshold.", "threshold_shift_of_all_cells_V": {"mean": -0.108, "standard_error": 0.071, "cells": 127, "mean_from_the_stack_with_no_layer": 0.156}, "r2SCAN": {"vacuum_step_hafnia_less_silica_eV": -1.534, "slab_gap_eV": 4.133, "highest_filled_state_shares": {"O": 0.95, "Si": 0.0, "Hf": 0.05, "Al": 0.0, "Sc": 0.0}, "lowest_empty_state_shares": {"O": 0.39, "Si": 0.0, "Hf": 0.58, "Al": 0.03, "Sc": 0.01}, "threshold_shift_V": -0.288, "largest_force_left_eV_per_angstrom": 0.103, "dopants": {"Al": {"effective_coordination_number": 3.92, "oxygen_bond_angstrom": 1.778, "share_of_its_oxygens_on_Si": 0.27, "share_of_its_oxygens_on_Hf": 0.73}, "Sc": {"effective_coordination_number": 4.96, "oxygen_bond_angstrom": 2.087, "share_of_its_oxygens_on_Si": 0.65, "share_of_its_oxygens_on_Hf": 0.59}}, "Si_O_Si_bridges": 39, "oxygens_on_one_Si": 18, "O_O_bonds": 0}, "structure_from_the_learned_potentials": {"cell_angstrom": [10.5, 10.5, 28.0], "elements": "O O Si O O O O O O Si Si Si Si O O Si O Si O O O Si Si O O Si O O Si O O O O Si O Si Si O O Si O O O O O O O O Si O O O Si O O O O Si Si Si Si O Si Si O O O O O Si O O Hf O O Hf O Hf Hf O O O Hf Hf O O Hf O Hf O Hf O O O Hf O Hf O O O O O Hf O O O O O O O O O O O O O O O O Hf O O Hf Hf O O O Hf O O Hf Hf O O O Hf O O Hf Hf O Hf Hf Hf Al Sc Al Sc O O O Sc O O O O O O Sc Al Al O O O", "tags": "11001001010010001110111011101010100111100110100101100101011000010011101021212121212121112222221211111221222211121111211111121122221122221221212211111111111111111111", "positions_angstrom": [[9.549, 4.112, 12.196], [4.146, 8.425, 9.618], [0.344, 5.976, 5.928], [9.718, 9.804, 5.116], [5.433, 3.474, 10.507], [4.152, 6.838, 7.615], [7.251, 0.693, 5.0], [2.58, 6.685, 11.055], [0.529, 8.757, 7.235], [6.932, 10.25, 11.092], [0.458, 9.596, 8.607], [3.5, 6.407, 6.188], [2.482, 5.11, 10.581], [6.832, 5.11, 6.478], [0.654, 3.058, 7.659], [5.507, 4.121, 6.346], [6.9, 10.445, 9.479], [8.863, 8.371, 10.429], [8.075, 5.338, 8.936], [6.113, 8.684, 7.62], [2.221, 2.122, 9.84], [4.95, 4.376, 9.271], [7.173, 6.174, 9.988], [4.323, 5.068, 5.731], [9.798, 7.25, 11.071], [0.236, 8.221, 14.916], [1.113, 2.482, 12.121], [5.189, 3.599, 7.854], [0.81, 2.085, 8.94], [5.562, 2.706, 5.474], [5.661, 5.832, 9.54], [8.28, 10.356, 7.204], [7.256, 1.139, 11.879], [6.818, 10.139, 7.887], [4.544, 0.043, 5.084], [2.582, 2.413, 11.445], [2.487, 1.192, 15.623], [5.566, 9.673, 11.676], [9.593, 9.326, 9.374], [5.759, 1.071, 5.638], [3.595, 9.379, 7.235], [3.11, 4.039, 11.706], [7.47, 5.882, 11.551], [9.48, 6.137, 6.857], [3.76, 1.628, 12.192], [8.721, 3.647, 7.208], [3.735, 7.748, 5.226], [1.614, 8.969, 9.605], [0.486, 8.895, 5.601], [10.125, 2.474, 10.001], [7.565, 7.711, 9.688], [1.92, 6.02, 6.405], [4.563, 8.34, 8.039], [6.475, 2.588, 13.718], [1.916, 9.595, 5.156], [3.346, 4.781, 9.28], [0.292, 7.362, 5.031], [2.787, 8.311, 10.496], [7.378, 1.236, 13.503], [8.717, 0.44, 5.732], [3.476, 9.358, 5.606], [0.119, 4.393, 5.449], [10.071, 3.192, 6.443], [0.093, 3.408, 11.24], [9.642, 1.796, 5.731], [0.574, 0.648, 8.231], [2.82, 8.936, 11.992], [9.989, 9.636, 14.937], [6.624, 0.048, 14.304], [8.234, 5.179, 7.345], [8.204, 9.322, 11.557], [5.866, 0.78, 7.234], [6.558, 5.923, 21.473], [10.216, 7.273, 16.115], [4.81, 7.037, 21.182], [8.318, 6.696, 16.181], [6.557, 4.55, 22.945], [2.993, 4.648, 16.328], [1.311, 3.26, 22.573], [6.308, 5.724, 19.328], [3.06, 4.551, 22.944], [3.108, 0.566, 19.385], [8.31, 8.51, 22.569], [3.526, 8.962, 16.098], [1.312, 9.765, 20.986], [1.857, 8.427, 15.034], [8.265, 4.892, 18.859], [1.177, 4.427, 17.252], [3.058, 5.923, 21.47], [3.059, 9.8, 22.945], [10.06, 0.677, 21.469], [10.059, 4.553, 22.946], [3.06, 2.11, 22.999], [6.56, 7.36, 22.998], [1.261, 6.406, 18.475], [1.311, 4.514, 20.989], [8.002, 1.726, 17.962], [10.036, 5.722, 19.367], [4.26, 8.248, 14.137], [1.187, 1.399, 14.737], [6.527, 5.49, 16.192], [8.308, 4.515, 20.99], [8.31, 3.259, 22.572], [7.113, 8.048, 15.327], [10.06, 2.112, 22.997], [3.059, 7.359, 22.995], [4.81, 1.788, 21.182], [10.06, 7.362, 22.997], [3.557, 0.204, 14.854], [3.236, 5.685, 14.577], [6.799, 3.226, 18.946], [8.308, 9.764, 20.985], [9.813, 1.847, 16.614], [2.609, 6.56, 17.026], [7.156, 2.498, 16.402], [2.146, 0.111, 16.898], [8.309, 7.039, 21.181], [3.004, 6.189, 19.455], [8.249, 7.21, 18.143], [7.199, 4.011, 15.053], [7.944, 10.113, 17.185], [4.373, 4.673, 17.859], [1.312, 10.1, 18.794], [6.559, 0.674, 21.472], [8.915, 4.722, 16.855], [9.332, 3.115, 18.725], [10.059, 9.803, 22.938], [1.311, 8.51, 22.569], [4.809, 9.761, 20.988], [1.311, 1.791, 21.182], [7.994, 9.059, 18.912], [9.213, 6.005, 12.532], [4.81, 4.512, 20.987], [6.56, 2.11, 22.998], [6.56, 9.801, 22.944], [4.81, 8.507, 22.571], [9.961, 0.244, 19.22], [8.309, 1.79, 21.181], [3.059, 0.674, 21.473], [4.61, 6.891, 18.37], [1.309, 7.04, 21.18], [4.852, 10.134, 18.814], [10.059, 5.925, 21.473], [4.81, 3.259, 22.571], [5.374, 4.16, 19.208], [4.229, 10.081, 12.964], [10.07, 0.905, 15.073], [5.168, 3.445, 12.419], [4.859, 7.431, 16.509], [3.511, 8.693, 18.293], [5.724, 4.882, 13.787], [2.506, 7.254, 13.48], [0.934, 4.668, 10.537], [0.734, 8.288, 18.528], [0.28, 7.226, 13.57], [3.098, 2.638, 16.039], [5.246, 10.084, 16.799], [6.068, 8.438, 18.975], [5.452, 6.645, 14.761], [10.203, 3.47, 17.209], [6.761, 9.726, 15.844], [8.838, 1.577, 14.044], [6.724, 0.485, 19.28], [8.448, 5.567, 14.358]]}, "structure_after_r2SCAN": {"cell_angstrom": [10.5, 10.5, 28.0], "elements": "O O Si O O O O O O Si Si Si Si O O Si O Si O O O Si Si O O Si O O Si O O O O Si O Si Si O O Si O O O O O O O O Si O O O Si O O O O Si Si Si Si O Si Si O O O O O Si O O Hf O O Hf O Hf Hf O O O Hf Hf O O Hf O Hf O Hf O O O Hf O Hf O O O O O Hf O O O O O O O O O O O O O O O O Hf O O Hf Hf O O O Hf O O Hf Hf O O O Hf O O Hf Hf O Hf Hf Hf Al Sc Al Sc O O O Sc O O O O O O Sc Al Al O O O", "tags": "11001001010010001110111011101010100111100110100101100101011000010011101021212121212121112222221211111221222211121111211111121122221122221221212211111111111111111111", "positions_angstrom": [[9.411, 4.224, 12.099], [4.157, 8.433, 9.618], [0.344, 5.976, 5.928], [9.718, 9.804, 5.116], [5.321, 3.555, 10.504], [4.152, 6.838, 7.615], [7.251, 0.693, 5.0], [2.489, 6.741, 10.972], [0.529, 8.757, 7.235], [6.822, 10.26, 11.084], [0.458, 9.596, 8.607], [3.5, 6.407, 6.188], [2.371, 5.174, 10.486], [6.832, 5.11, 6.478], [0.654, 3.058, 7.659], [5.507, 4.121, 6.346], [6.869, 10.451, 9.473], [8.798, 8.394, 10.391], [8.053, 5.322, 8.937], [6.113, 8.684, 7.62], [2.143, 2.147, 9.849], [4.883, 4.416, 9.231], [7.108, 6.215, 9.901], [4.323, 5.068, 5.731], [9.706, 7.252, 11.041], [-0.118, 8.329, 14.943], [0.974, 2.624, 12.091], [5.189, 3.599, 7.854], [0.752, 2.087, 8.936], [5.562, 2.706, 5.474], [5.61, 5.868, 9.432], [8.28, 10.356, 7.204], [7.16, 1.149, 11.86], [6.818, 10.139, 7.887], [4.544, 0.043, 5.084], [2.442, 2.501, 11.438], [2.069, 1.382, 15.467], [5.421, 9.756, 11.647], [9.602, 9.376, 9.416], [5.759, 1.071, 5.638], [3.595, 9.379, 7.235], [2.958, 4.136, 11.652], [7.282, 5.985, 11.49], [9.48, 6.137, 6.857], [3.618, 1.752, 12.214], [8.721, 3.647, 7.208], [3.735, 7.748, 5.226], [1.627, 8.985, 9.549], [0.486, 8.895, 5.601], [10.037, 2.5, 9.956], [7.563, 7.727, 9.562], [1.92, 6.02, 6.405], [4.563, 8.34, 8.039], [6.257, 2.751, 13.607], [1.916, 9.595, 5.156], [3.276, 4.818, 9.218], [0.292, 7.362, 5.031], [2.777, 8.348, 10.458], [7.077, 1.352, 13.461], [8.717, 0.44, 5.732], [3.476, 9.358, 5.606], [0.119, 4.393, 5.449], [10.071, 3.192, 6.443], [-0.036, 3.506, 11.156], [9.642, 1.796, 5.731], [0.574, 0.648, 8.231], [2.711, 9.008, 11.935], [9.575, 9.71, 15.055], [6.15, 0.225, 14.209], [8.234, 5.179, 7.345], [8.058, 9.277, 11.532], [5.866, 0.78, 7.234], [5.939, 6.204, 21.315], [9.921, 7.33, 16.167], [4.19, 7.318, 21.024], [7.907, 6.898, 16.042], [5.938, 4.832, 22.787], [2.495, 4.869, 16.21], [0.692, 3.541, 22.415], [5.729, 5.967, 19.194], [2.441, 4.832, 22.786], [2.517, 0.843, 19.235], [7.691, 8.791, 22.411], [3.106, 9.146, 16.023], [0.693, 10.046, 20.828], [1.474, 8.638, 14.919], [7.704, 5.132, 18.69], [0.683, 4.672, 17.116], [2.439, 6.204, 21.313], [2.44, 10.082, 22.787], [9.44, 0.958, 21.311], [9.44, 4.834, 22.788], [2.44, 2.391, 22.842], [5.94, 7.641, 22.84], [0.619, 6.737, 18.154], [0.692, 4.796, 20.831], [7.559, 1.905, 17.991], [9.469, 6.013, 19.2], [3.918, 8.441, 14.133], [0.749, 1.516, 14.602], [6.177, 5.684, 16.158], [7.688, 4.796, 20.832], [7.691, 3.54, 22.415], [6.697, 8.237, 15.216], [9.44, 2.393, 22.839], [2.439, 7.64, 22.838], [4.19, 2.069, 21.025], [9.44, 7.644, 22.839], [3.153, 0.391, 14.74], [2.889, 5.913, 14.477], [6.26, 3.465, 18.824], [7.689, 10.046, 20.827], [9.501, 1.975, 16.661], [2.146, 6.825, 16.853], [6.798, 2.633, 16.356], [1.71, 0.346, 16.769], [7.69, 7.32, 21.024], [2.311, 6.473, 19.284], [7.696, 7.407, 17.984], [6.87, 4.16, 15.047], [7.452, 10.281, 17.117], [3.817, 4.892, 17.754], [0.693, 10.478, 18.621], [5.94, 0.955, 21.314], [8.465, 4.873, 16.708], [8.825, 3.387, 18.662], [9.44, 10.084, 22.781], [0.691, 8.791, 22.411], [4.19, 10.042, 20.83], [0.692, 2.072, 21.024], [7.398, 9.22, 18.82], [8.984, 6.082, 12.503], [4.191, 4.794, 20.829], [5.941, 2.391, 22.841], [5.941, 10.082, 22.786], [4.191, 8.788, 22.413], [9.32, 0.599, 19.101], [7.69, 2.072, 21.023], [2.44, 0.955, 21.315], [4.013, 7.117, 18.316], [0.69, 7.321, 21.022], [4.278, 10.391, 18.692], [9.439, 6.206, 21.315], [4.191, 3.54, 22.413], [4.829, 4.388, 19.084], [4.101, 10.238, 12.965], [9.706, 0.995, 15.142], [4.937, 3.627, 12.39], [4.448, 7.606, 16.483], [2.996, 8.932, 18.166], [5.39, 5.024, 13.796], [2.181, 7.487, 13.384], [0.825, 4.729, 10.414], [0.184, 8.661, 18.363], [-0.113, 7.36, 13.596], [2.626, 2.866, 15.856], [4.791, 10.27, 16.7], [5.501, 8.676, 18.927], [5.019, 6.783, 14.749], [9.75, 3.658, 17.162], [6.305, 9.903, 15.769], [8.474, 1.643, 14.138], [6.133, 0.742, 19.151], [8.108, 5.704, 14.289]]}, "run_times": ["melt and quench of 2 cells with the learned potential PET-MAD, 64 runs (164 atoms): 2,060 to 5,225 s each on 4 vCPUs (AMD EPYC, Intel Xeon).", "r²SCAN relaxation, 128 runs (164 atoms): 98 to 963 s each on 16 vCPUs (AMD EPYC, Intel Xeon).", "HSE06 single point, 4 runs (164 atoms): 377 to 1,376 s each on 16 vCPUs (AMD EPYC, Intel Xeon)."]}